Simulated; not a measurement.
{"material": "Zr7P4", "space_group": "C2/m (12)", "method": "Plane-wave PAW DFT in our DFT code, on a perfect, fully ordered crystal, which may really be disordered, or stable only at another pressure or temperature. The main method, r²SCAN, relaxed it at 0 K within its space group, and searched its primitive cell for a lower electronic or magnetic state. Its Fermi surface is in r²SCAN, PBEsol, LAK (the meta-GGA of Lebeda, Aschebrock and Kümmel), HSE06 and r²SCAN with spin–orbit coupling, all from that structure and any moments, with no further search. Spin–orbit coupling is left out unless it's named. The interpolated bands were cut into sheets at a row of energies, for a thermal mean at 295 K, and Chambers's formula was summed over the electrons' semiclassical orbits on them, without magnetic breakdown. Except in any section on phonons, the scattering isn't calculated. Every state is assumed to have either the same mean free path λ or the same relaxation time, whose size then cancels from the weak-field Hall coefficient. In r²SCAN, PBEsol, LAK, HSE06 and r²SCAN with spin–orbit coupling the sheets are the program's coarser ones, since the run with the usual ones failed. The Hall tensors for assumed scattering in r²SCAN, PBEsol, LAK, HSE06 and r²SCAN with spin–orbit coupling, at 295 K, and any bands' parts of them, come instead from further runs, in which our own code summed the weak-field limit of Chambers's formula over the sheets' triangles, with no orbits. Those sheets were cut at the usual accuracy.", "definitions": "The Hall tensor R is that of E = (R B) × J, and is negative for electrons. Its mean is a third of its trace. The Hall density is 1/|eR|, from that mean, and counts the carriers only for a single round pocket. ρλ is the resistivity times an equal path, and its mean is that of the mean conductivity. The Hall mobility is the size of the mean R over the mean resistivity, so in an anisotropic metal it mixes directions. It's left out where the anisotropy is extreme, or puts it above the mobility for every choice of axes. The ballistic conductance is per area of the named plane. x lies along a, y in the plane of a and b, and z at right angles to both.", "tests": "Our tests, as shares of a Hall tensor's largest component (or of 0.5e-10 m³/C, if that is more), for assumed scattering: in the main method, finer meshes and sheets moved about 4,000 metals' tensors at 0 K by a median 0.3%, about one in 100 by over 10%, and the worst by 56%. Our own sum over the triangles stands in for the orbits where the usual sheets failed, where ρλ differs over tenfold between directions, or where the tensors at 0 and 295 K lie very far apart. In PBEsol, VASP with BoltzTraP2 repeated 131 cells of up to 8 atoms within a median 2.5% for equal paths and 5% for equal times, though a tenth were over about 20% off, and the worst 73%. The finer settings moved the mean transverse magnetoresistance at 100 T nm by a median 0.3% of itself and up to 20%, where it's over 0.001%. HSE06's k-mesh is twice as coarse as the others', and neither it nor the phonons' meshes were tested.", "lab_check": "Our Hall coefficients missed their lab check, which was fixed beforehand for equal paths. In 15 nonmagnetic compounds at room temperature, two of them silicides and none an aluminide, the main method's differed from the measured ones by a median 59%, with one sign wrong, and 5 of 14 elements' signs were wrong too. For equal times the compounds' differed by 57%, with no sign wrong. With the phonons' own scattering they differed by 39%, with no sign wrong, in the 14 that gave a value. Most of the measurements are of films or were read off figures, and three doubtful ones were left out. Other studies of three of our worst misses, which we looked for only afterwards, differ from those used by up to tenfold and lie nearer to ours, so these figures may overstate our errors up to twofold.", "series": ["The P–Zr system: Hall coefficients"], "doubts": ["Some of these results are doubtful; see the notes after them."], "with_the_phonons'_scattering": "Its phonons weren't calculated, so its stability is unchecked too.", "Hall_coefficient_at_295_K_for_assumed_scattering_1e-10_m3_C": {"r²SCAN": {"equal_mean_free_paths": {"xx": 1.97, "xz": 2.15, "yy": -6.81, "zx": 2.35, "zz": 2.4, "mean": -0.815}, "equal_relaxation_times": {"xx": 9.43, "xz": 1.54, "yy": -3.47, "zx": 1.51, "zz": 7.27, "mean": 4.41}}, "PBEsol": {"equal_mean_free_paths": {"xx": 1.48, "xz": 1.98, "yy": -7.45, "zx": 2.31, "zz": 2.38, "mean": -1.2}, "equal_relaxation_times": {"xx": 7.53, "xz": 1.64, "yy": -6.2, "zx": 1.84, "zz": 7.67, "mean": 3.0}}, "LAK": {"equal_mean_free_paths": {"xx": 2.14, "xz": 2.28, "yy": -6.17, "zx": 2.3, "zz": 0.929, "mean": -1.04}, "equal_relaxation_times": {"xx": 9.68, "xz": 1.72, "yy": -2.73, "zx": 1.54, "zz": 6.11, "mean": 4.36}}, "HSE06": {"equal_mean_free_paths": {"xx": 2.92, "xz": 1.74, "yy": -7.86, "zx": 1.58, "zz": -0.245, "mean": -1.73}, "equal_relaxation_times": {"xx": 11.3, "xz": 1.41, "yy": -2.4, "zx": 1.04, "zz": 4.83, "mean": 4.59}}, "r²SCAN with spin–orbit coupling": {"equal_mean_free_paths": {"xx": 2.28, "xz": 2.22, "yy": -6.59, "zx": 2.38, "zz": 2.46, "mean": -0.618}, "equal_relaxation_times": {"xx": 9.37, "xz": 1.53, "yy": -3.68, "zx": 1.48, "zz": 7.26, "mean": 4.32}}}, "its_mean_for_equal_paths": {"sign": "All 5 methods with a value have it negative, though they share that assumption.", "range_across_methods_1e-10_m3_C": 1.11, "as_percent_of_their_mean_size": 100.0, "equal_times_give_the_opposite_sign_in": ["r²SCAN", "PBEsol", "LAK", "HSE06", "r²SCAN with spin–orbit coupling"]}, "by_band_in_r²SCAN_for_equal_paths": {"about": "The bands near the Fermi level, upwards in energy, but for those with next to no part. Two that a screw axis sticks together on a face of the zone count as one.", "bands": [{"percent_of_the_conductivity": 0.2, "part_of_the_mean_Hall_coefficient_1e-10_m3_C": 0.13}, {"percent_of_the_conductivity": 4.6, "part_of_the_mean_Hall_coefficient_1e-10_m3_C": 1.92}, {"percent_of_the_conductivity": 14.9, "part_of_the_mean_Hall_coefficient_1e-10_m3_C": 1.78}, {"percent_of_the_conductivity": 19.5, "part_of_the_mean_Hall_coefficient_1e-10_m3_C": 0.188}, {"percent_of_the_conductivity": 23.9, "part_of_the_mean_Hall_coefficient_1e-10_m3_C": -0.942}, {"percent_of_the_conductivity": 17.2, "part_of_the_mean_Hall_coefficient_1e-10_m3_C": 0.063}, {"percent_of_the_conductivity": 19.3, "part_of_the_mean_Hall_coefficient_1e-10_m3_C": -3.67}, {"percent_of_the_conductivity": 0.3, "part_of_the_mean_Hall_coefficient_1e-10_m3_C": -0.285}]}, "magnetoresistance": {"about": "The rise of the resistivity in a field, in % and to no finer than 0.001, for equal paths. It depends only on the field times the path. A mean is over fields and currents along x, y and z. These values have no lab check.", "transverse_mean": {"r²SCAN": {"100 T nm": 4.1, "1000 T nm": 93.0}, "PBEsol": {"100 T nm": 4.4, "1000 T nm": 99.0}, "LAK": {"100 T nm": 3.8, "1000 T nm": 89.0}, "HSE06": {"100 T nm": 3.7, "1000 T nm": 91.0}, "r²SCAN with spin–orbit coupling": {"100 T nm": 3.9, "1000 T nm": 92.0}}, "longitudinal_mean": {"r²SCAN": {"100 T nm": 2.1, "1000 T nm": 32.0}, "PBEsol": {"100 T nm": 2.2, "1000 T nm": 33.0}, "LAK": {"100 T nm": 2.0, "1000 T nm": 32.0}, "HSE06": {"100 T nm": 1.9, "1000 T nm": 31.0}, "r²SCAN with spin–orbit coupling": {"100 T nm": 1.9, "1000 T nm": 31.0}}, "in_r²SCAN_at_100_T_nm": {"field along x": {"current along x": 2.7, "current along y": 2.9, "current along z": 7.8}, "field along y": {"current along x": 2.5, "current along y": 1.1, "current along z": 3.9}, "field along z": {"current along x": 4.7, "current along y": 2.5, "current along z": 2.5}}}, "Fermi_surface": {"r²SCAN": {"rho_lambda_1e-16_ohm_m2": {"xx": 40.8, "xz": 2.09, "yy": 20.1, "zx": 2.09, "zz": 37.9, "mean": 29.8}, "mean_speed_1e5_m_s": 2.64, "ballistic_conductance_1e15_S_m2": {"(001)": 0.217, "(100)": 0.205, "(010)": 0.323, "(110)": 0.318, "(101)": 0.211, "(011)": 0.318, "(111)": 0.309}}, "PBEsol": {"rho_lambda_1e-16_ohm_m2": {"xx": 38.4, "xz": 2.09, "yy": 20.4, "zx": 2.09, "zz": 33.8, "mean": 28.6}, "mean_speed_1e5_m_s": 2.36, "ballistic_conductance_1e15_S_m2": {"(001)": 0.235, "(100)": 0.215, "(010)": 0.325, "(110)": 0.32, "(101)": 0.227, "(011)": 0.32, "(111)": 0.312}}, "LAK": {"rho_lambda_1e-16_ohm_m2": {"xx": 41.7, "xz": 2.46, "yy": 20.0, "zx": 2.46, "zz": 40.0, "mean": 30.3}, "mean_speed_1e5_m_s": 2.73, "ballistic_conductance_1e15_S_m2": {"(001)": 0.208, "(100)": 0.199, "(010)": 0.321, "(110)": 0.316, "(101)": 0.203, "(011)": 0.315, "(111)": 0.307}}, "HSE06": {"rho_lambda_1e-16_ohm_m2": {"xx": 43.8, "xz": 2.21, "yy": 19.8, "zx": 2.21, "zz": 43.9, "mean": 31.2}, "mean_speed_1e5_m_s": 3.23, "ballistic_conductance_1e15_S_m2": {"(001)": 0.194, "(100)": 0.191, "(010)": 0.32, "(110)": 0.315, "(101)": 0.193, "(011)": 0.314, "(111)": 0.305}}, "r²SCAN with spin–orbit coupling": {"rho_lambda_1e-16_ohm_m2": {"xx": 41.1, "xz": 2.1, "yy": 20.2, "zx": 2.1, "zz": 38.7, "mean": 30.1}, "mean_speed_1e5_m_s": 2.61, "ballistic_conductance_1e15_S_m2": {"(001)": 0.213, "(100)": 0.203, "(010)": 0.32, "(110)": 0.315, "(101)": 0.208, "(011)": 0.315, "(111)": 0.307}}}, "at_0_K": {"Hall_coefficient_1e-10_m3_C": {"r²SCAN": {"equal_mean_free_paths": {"xx": 5.92, "xz": 2.79, "yy": -10.2, "zx": 2.71, "zz": 3.57, "mean": -0.223}, "equal_relaxation_times": {"xx": 12.2, "xz": 2.42, "yy": -5.26, "zx": 2.3, "zz": 8.94, "mean": 5.28}}}, "largest_change_of_a_component_with_finer_meshes_and_sheets_in_r²SCAN": {"equal_mean_free_paths": {"1e-10_m3_C": 0.036, "percent_of_the_largest_component": 0.3}, "equal_relaxation_times": {"1e-10_m3_C": 0.051, "percent_of_the_largest_component": 0.4}}}, "copper_calculated_likewise": {"Hall_coefficient_at_295_K_1e-10_m3_C": {"with_the_phonons'_scattering": {"r²SCAN": -0.399, "PBEsol": -0.389, "RPBE": -0.477}, "equal_mean_free_paths": {"r²SCAN": -0.357, "PBEsol": -0.358, "LAK": -0.35, "HSE06": -0.375}, "equal_relaxation_times": {"r²SCAN": -0.452, "PBEsol": -0.453, "LAK": -0.444, "HSE06": -0.472}}, "transverse_magnetoresistance_at_100_T_nm_percent": {"r²SCAN": 0.027, "PBEsol": 0.027, "LAK": 0.027, "HSE06": 0.028}}, "structure_in_r²SCAN": {"conventional_cell": {"lengths_A": [15.8526, 3.6278, 14.8084], "angles_deg": [90.0, 104.94, 90.0]}, "primitive_vectors_A": [[7.9263, -1.8139, 0.0], [7.9263, 1.8139, 0.0], [-3.8178, 0.0, 14.3078]], "fractional_sites": [["Zr", 0.0, 0.0, 0.0], ["Zr", 0.5, 0.5, 0.5], ["Zr", 0.0044, 0.0044, 0.667], ["Zr", 0.9956, 0.9956, 0.333], ["Zr", 0.1766, 0.1766, 0.5418], ["Zr", 0.8234, 0.8234, 0.4582], ["Zr", 0.1953, 0.1953, 0.3102], ["Zr", 0.8047, 0.8047, 0.6898], ["Zr", 0.2047, 0.2047, 0.7964], ["Zr", 0.7953, 0.7953, 0.2036], ["Zr", 0.3401, 0.3401, 0.0302], ["Zr", 0.6599, 0.6599, 0.9698], ["Zr", 0.4316, 0.4316, 0.8331], ["Zr", 0.5684, 0.5684, 0.1669], ["P", 0.0629, 0.0629, 0.8524], ["P", 0.9371, 0.9371, 0.1476], ["P", 0.1776, 0.1776, 0.1112], ["P", 0.8224, 0.8224, 0.8888], ["P", 0.3693, 0.3693, 0.3407], ["P", 0.6307, 0.6307, 0.6593], ["P", 0.3744, 0.3744, 0.6014], ["P", 0.6256, 0.6256, 0.3986]]}, "notes_on_the_results": {"doubts": ["In HSE06 the program warned of a possible lower state, with a gap or unpaired spins, though true metals can get that warning too. None was searched for.", "The mean Hall coefficient's sign depends on the scattering: r²SCAN's for equal paths is the opposite of that for equal times, and so may be wrong.", "In r²SCAN its bands' parts of the mean Hall coefficient for equal paths nearly cancel, so unequal scattering could change even its sign.", "In r²SCAN its ρλ differs 2.1-fold between directions, so a polycrystal's Hall coefficient can lie far from this mean."]}, "run_times": ["r²SCAN relaxation of the crystal, with a search for lower electronic states, in our DFT code (22 atoms): 1,651 s on 32 vCPUs (AMD EPYC 9755).", "r²SCAN Fermi sheets at 295 K, with their orbits in a magnetic field, in our DFT code, in which at least one calculation stopped for want of memory: 540 s on 16 vCPUs (Intel Xeon).", "r²SCAN Fermi sheets at 295 K, with their orbits in a magnetic field, in our DFT code (22 atoms): 389 s on 16 vCPUs (AMD EPYC 9755).", "r²SCAN Fermi sheets at 0 K, with their orbits in a magnetic field, in our DFT code, 2 runs (22 atoms): 103 to 957 s each on 16 vCPUs (AMD EPYC, Intel Xeon).", "PBEsol Fermi sheets at 295 K, with their orbits in a magnetic field, in our DFT code, in which at least one calculation stopped for want of memory: 531 s on 16 vCPUs (Intel Xeon).", "PBEsol Fermi sheets at 295 K, with their orbits in a magnetic field, in our DFT code (22 atoms): 274 s on 16 vCPUs (AMD EPYC 9755).", "LAK Fermi sheets at 295 K, with their orbits in a magnetic field, in our DFT code, in which at least one calculation stopped for want of memory: 512 s on 16 vCPUs (Intel Xeon).", "LAK Fermi sheets at 295 K, with their orbits in a magnetic field, in our DFT code (22 atoms): 298 s on 16 vCPUs (Intel Xeon).", "HSE06 Fermi sheets at 295 K, with their orbits in a magnetic field, in our DFT code, in which at least one calculation stopped for want of memory: 688 s on 16 vCPUs (AMD EPYC).", "HSE06 Fermi sheets at 295 K, with their orbits in a magnetic field, in our DFT code (22 atoms): 337 s on 16 vCPUs (AMD EPYC 9755).", "r²SCAN with spin–orbit coupling Fermi sheets at 295 K, with their orbits in a magnetic field, in our DFT code, in which at least one calculation stopped for want of memory, 2 runs: 161 to 246 s each on 16 vCPUs (AMD EPYC 9R45).", "r²SCAN with spin–orbit coupling Fermi sheets at 295 K, with their orbits in a magnetic field, in our DFT code (22 atoms): 185 s on 32 vCPUs (AMD EPYC).", "r²SCAN Fermi sheets at 295 K, for the sum over their triangles, in our DFT code (22 atoms): 925 s on 16 vCPUs (AMD EPYC).", "PBEsol Fermi sheets at 295 K, for the sum over their triangles, in our DFT code (22 atoms): 1,665 s on 16 vCPUs (Intel Xeon).", "LAK Fermi sheets at 295 K, for the sum over their triangles, in our DFT code (22 atoms): 1,500 s on 16 vCPUs (Intel Xeon).", "HSE06 Fermi sheets at 295 K, for the sum over their triangles, in our DFT code (22 atoms): 3,592 s on 16 vCPUs (Intel Xeon).", "r²SCAN with spin–orbit coupling Fermi sheets at 295 K, for the sum over their triangles, in our DFT code, in which at least one calculation stopped for want of memory: 814 s on 16 vCPUs (Intel Xeon).", "r²SCAN with spin–orbit coupling Fermi sheets at 295 K, for the sum over their triangles, in our DFT code, in which at least one calculation stopped for want of memory (22 atoms): 984 s on 32 vCPUs (Intel Xeon).", "r²SCAN with spin–orbit coupling Fermi sheets at 295 K, for the sum over their triangles, in our DFT code (22 atoms): 2,170 s on 32 vCPUs (AMD EPYC)."]}